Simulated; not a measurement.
{"series": "Capture at the levels of v_Si in silicon", "what_changes": "the charge", "about": "These values are gathered from the members' own records, and the series may have further members that aren't given here. A pair of members is compared in the methods that have both. The methods disagree on it if two put it in opposite orders, each by more than any stated margin, and it's otherwise too close to tell if one is within that margin. Signs are counted likewise. A percentage is null where the mean size is within the margin. Agreement between methods doesn't show that they're right.", "quantities": [{"quantity": "the level above the valence band, in eV", "methods_and_checks": ["DFT, in supercells of 120 to 224 sites, with the screened hybrid HSE06, r²SCAN with 1/ε∞ of exact exchange (DD-r²SCAN), the middle-range hybrid HISS and plain r²SCAN. Each has its own band edges and its own curves, along the line between the two charges' minima. A small v is a vacancy. HSE06's levels passed their lab check, missing 55 measured ones, mostly in Si, Ge and GaN, by 0.13 eV on average (10% of the gap), while HISS's and r²SCAN's failed it. HSE06's differences within a host missed by 0.14 eV, nearly their own mean size, its only three in oxides were about 0.4 eV too shallow, and no gate oxide or silicon nitride was checked."], "members": [{"member": "(+2/+1)", "note": "It's outside the gap in r²SCAN.", "HSE06": 0.08, "DD-r²SCAN": 0.03, "HISS": 0.17, "r²SCAN": -0.12}, {"member": "(+1/0)", "note": "Its own record has further notes.", "HSE06": 0.15, "DD-r²SCAN": 0.24, "HISS": 0.52, "r²SCAN": 0.04}, {"member": "(0/-1)", "note": "Its own record has further notes.", "HSE06": 0.77, "DD-r²SCAN": 0.72, "HISS": 0.93, "r²SCAN": 0.55}, {"member": "(-1/-2)", "note": "Its own record has further notes.", "HSE06": 0.94, "DD-r²SCAN": 0.95, "HISS": 1.27, "r²SCAN": 0.72}], "agreement": {"margin": 0.03, "all methods": {"on_each_member's_sign": {"agree": 3}, "on_each_pair's_order": {"agree": 6, "disagree": 0}}, "DD-r²SCAN against HSE06": {"on_each_member's_sign": {"agree": 3, "disagree": 0}, "on_each_pair's_order": {"agree": 6, "disagree": 0}, "mean_difference": 0.0, "mean_absolute_difference_as_percent_of_the_mean_size": 10.3, "mean_absolute_difference_in_changes_between_members_as_percent_of_their_mean_size": 15.0}, "HISS against HSE06": {"on_each_member's_sign": {"agree": 4, "disagree": 0}, "on_each_pair's_order": {"agree": 6, "disagree": 0}, "mean_difference": 0.238, "mean_absolute_difference_as_percent_of_the_mean_size": 49.0, "mean_absolute_difference_in_changes_between_members_as_percent_of_their_mean_size": 31.6}, "r²SCAN against HSE06": {"on_each_member's_sign": {"agree": 3}, "on_each_pair's_order": {"agree": 6, "disagree": 0}, "mean_difference": -0.188, "mean_absolute_difference_as_percent_of_the_mean_size": 38.7, "mean_absolute_difference_in_changes_between_members_as_percent_of_their_mean_size": 10.9}}}, {"quantity": "the mean of the two charges' relaxation energies, in eV", "methods_and_checks": ["DFT, in supercells of 120 to 224 sites, with the screened hybrid HSE06, r²SCAN with 1/ε∞ of exact exchange (DD-r²SCAN), the middle-range hybrid HISS and plain r²SCAN. Each has its own band edges and its own curves, along the line between the two charges' minima. A small v is a vacancy. These missed their lab check: 20 in HSE06, mostly in GaN, were too large by 0.17 eV on average (53% of their mean), as an offset and not a factor, though changes within a host were good to 28%."], "members": [{"member": "(+2/+1)", "HSE06": 0.12, "DD-r²SCAN": 0.09, "r²SCAN": 0.07}, {"member": "(+1/0)", "note": "Its own record has further notes. HSE06's, DD-r²SCAN's, HISS's and r²SCAN's rest on an extended curve.", "HSE06": 0.46, "DD-r²SCAN": 0.42, "HISS": 0.61, "r²SCAN": 0.3}, {"member": "(0/-1)", "note": "Its own record has further notes.", "HSE06": 0.2, "DD-r²SCAN": 0.18, "HISS": 0.23, "r²SCAN": 0.12}, {"member": "(-1/-2)", "note": "Its own record has further notes.", "HSE06": 0.3, "DD-r²SCAN": 0.31, "HISS": 0.35, "r²SCAN": 0.25}]}, {"quantity": "the classical barrier to capturing an electron, in eV, where the level is in the gap and the curves give one under 2.5", "methods_and_checks": ["DFT, in supercells of 120 to 224 sites, with the screened hybrid HSE06, r²SCAN with 1/ε∞ of exact exchange (DD-r²SCAN), the middle-range hybrid HISS and plain r²SCAN. Each has its own band edges and its own curves, along the line between the two charges' minima. A small v is a vacancy. These missed their lab check: half of 16 in HSE06 were 0.12 to 2.3 eV where the measured activation energy is under 0.09, so a high one doesn't show that the real capture is slow."], "members": [{"member": "(+2/+1)", "note": "HSE06's rests on an extended curve."}, {"member": "(+1/0)", "note": "Its own record has further notes. HSE06's, DD-r²SCAN's and HISS's rest on an extended curve.", "HISS": 0.05}, {"member": "(0/-1)", "note": "Its own record has further notes. HSE06's, DD-r²SCAN's, HISS's and r²SCAN's rest on an extended curve.", "HSE06": 0.02, "DD-r²SCAN": 0.06, "HISS": 0.04, "r²SCAN": 0.01}, {"member": "(-1/-2)", "note": "Its own record has further notes.", "HSE06": 0.08, "DD-r²SCAN": 0.08}]}, {"quantity": "the classical barrier to capturing a hole, in eV, where the level is in the gap and the curves give one under 2.5", "methods_and_checks": ["DFT, in supercells of 120 to 224 sites, with the screened hybrid HSE06, r²SCAN with 1/ε∞ of exact exchange (DD-r²SCAN), the middle-range hybrid HISS and plain r²SCAN. Each has its own band edges and its own curves, along the line between the two charges' minima. A small v is a vacancy. These missed their lab check: half of 16 in HSE06 were 0.12 to 2.3 eV where the measured activation energy is under 0.09, so a high one doesn't show that the real capture is slow."], "members": [{"member": "(+2/+1)", "HSE06": 0.0, "DD-r²SCAN": 0.01, "HISS": 0.01}, {"member": "(+1/0)", "note": "Its own record has further notes. HSE06's, DD-r²SCAN's, HISS's and r²SCAN's rest on an extended curve.", "HSE06": 0.04, "DD-r²SCAN": 0.01, "HISS": 0.01, "r²SCAN": 0.05}, {"member": "(0/-1)", "note": "Its own record has further notes. HSE06's is 0.8 to 1.7, by where the extension begins."}, {"member": "(-1/-2)", "note": "Its own record has further notes. HSE06's is not found, as the level stops moving. In HSE06 the carrier moves to other atoms on the way to the valence band, and the curves follow it."}], "agreement": {"margin": 0.03, "all methods": {"on_each_member's_sign": {"agree": 0, "disagree": 0}, "on_each_pair's_order": {"agree": 0, "disagree": 0}}, "DD-r²SCAN against HSE06": {"on_each_member's_sign": {"agree": 0, "disagree": 0}, "on_each_pair's_order": {"agree": 0, "disagree": 0}, "mean_difference": -0.01, "mean_absolute_difference_as_percent_of_the_mean_size": null, "mean_absolute_difference_in_changes_between_members_as_percent_of_their_mean_size": 100.0}, "HISS against HSE06": {"on_each_member's_sign": {"agree": 0, "disagree": 0}, "on_each_pair's_order": {"agree": 0, "disagree": 0}, "mean_difference": -0.01, "mean_absolute_difference_as_percent_of_the_mean_size": null, "mean_absolute_difference_in_changes_between_members_as_percent_of_their_mean_size": 100.0}}}]}